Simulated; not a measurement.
{"formula": "BaFe12O19", "space_group": "P6_3/mmc", "property": "Bader charges", "method": {"name": "r²SCAN+U (U = 2.5 eV on Fe), with Bader's analysis of the density", "program": "our DFT code", "known_error": "In our tests on over 100 crystals, our DFT code's and VASP's mean charges of an element differed by 0.01 e in the median, and by about 0.3 e at most, in perchlorates, where our DFT code's match a calculation with all the electrons."}, "notes": ["Sites are numbered by element in the order of the structure's list, and are given only where an element's atoms differ by 0.05 e or more.", "A Bader charge is not an oxidation state: in a salt it's usually smaller, and in an alloy it also counts how the atoms share the space.", "Our own script averages the atoms' charges, and gives any maximum of the density on a bond between two like atoms of a non-metal or metalloid to those atoms.", "The remaining notes are on the crystal's structure and ground state.", "In our tests on oxides, the gap in r²SCAN with a U missed measured ones by 0.5 eV on average, and was about as often too wide as too narrow.", "r²SCAN+U can choose the wrong magnetic order, or give one to a crystal that really has none."], "structure": {"cell": {"a": 5.912, "c": 23.184}, "sites": [["Ba", "2c", "1/3", "2/3", 0.25], ["Fe", "2a", 0, 0, 0], ["Fe", "2b", 0, 0, 0.25], ["Fe", "4f", "1/3", "2/3", 0.5273], ["Fe", "4f", "1/3", "2/3", 0.6904], ["Fe", "12k", 0.1686, 0.3372, 0.1083], ["O", "4e", 0, 0, 0.1514], ["O", "4f", "1/3", "2/3", 0.0548], ["O", "6h", 0.818, 0.636, 0.25], ["O", "12k", 0.1566, 0.3132, 0.5521], ["O", "12k", 0.4977, -0.0046, 0.1494]], "relaxed_in": "r²SCAN+U (U = 2.5 eV on Fe)", "starting_structure": "a measured one from the Crystallography Open Database"}, "values": {"mean_charges_e": {"Ba": 1.61, "Fe": 1.89, "O": -1.28}, "charges_of_unlike_sites_e": {"Fe1": 1.93, "Fe2": 1.82, "Fe3": 1.84, "Fe4": 1.94, "Fe5": 1.9}, "mean_basin_volumes_Å3": {"Ba": 21.8, "Fe": 8.0, "O": 12.3}}, "ground_state": {"method": "r²SCAN+U", "program": "our DFT code", "energy_above_hull_meV_per_atom": 0, "magnetic_order": "ferrimagnetic"}, "run_times": {"this_property": ["Our DFT code, r²SCAN+U single point with Bader charges (64 atoms, 98 k-points, spin-polarised): 2.5 min on 16 vCPUs (AMD EPYC)."]}}